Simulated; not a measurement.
{"formula": "Pt2NiSn", "space_group": "P4/mmm", "property": "optical response and colour of a metal", "method": {"name": "r²SCAN", "program": "dft", "known_error": "In our tests on 21 metals, its reflectance near 633 nm missed the measured one by 4 percentage points in the median, but by 19 to 28 in copper, TiN and AuAl₂, and in an earlier test by 38 in VN."}, "notes": ["The spectrum is that of independent particles, without local fields or spin–orbit coupling. The free electrons' damping isn't calculated, but taken as 0.1 eV. The transitions between bands are smeared by 0.1 eV, and their lifetimes, which would smooth peaks and dips, are left out.", "A reflectance is a flat surface's at normal incidence, and the colour is that of its mirror reflection in daylight. They and ε are means over polarisations. The film is free-standing and has that mean ε, and the sunlight is AM1.5G. The sphere is far smaller than the wavelength, and a value for a range is a mean over photon energy.", "These are the figures of the magnetic order that is given, and can change much with that order. The plasma energy and colour can be far off if the moments are false.", "The lowest plasmon is taken as the first energy at which ε₁ rises through zero with an ε₂ under 2, or under 5 if that zero is sharp. The strongest peak of energy loss can lie far higher. Over 8 eV ε₁ often grazes zero, so the plasmon can be many eV wide, and another zero could have counted. Its energy hasn't been tested against measurement."], "caution": "The crystal's structure or ground state is in some doubt; see the notes after the results.", "structure": {"cell": {"a": 3.947, "c": 3.898}, "sites": [["Pt", "2e", 0, 0.5, 0.5], ["Ni", "1a", 0, 0, 0], ["Sn", "1c", 0.5, 0.5, 0]], "relaxed_in": "r²SCAN", "starting_structure": "a calculated one from the Open Quantum Materials Database"}, "values": {"unscreened_plasma_energy_of_free_electrons_eV": 2.05, "least_unscreened_plasma_energy_over_polarisations_eV": 1.82, "polarisation_of_plasmon_and_onset": "across c", "lowest_plasmon_eV": 14.45, "interband_onset_eV": null, "reflectance_percent": {"450 nm": 59, "550 nm": 68, "633 nm": 67, "650 nm": 66}, "permittivity_at_633_nm": {"ε1": -4.5, "ε2": 44}, "interband_ε2": {"0.5 eV": 26, "0.75 eV": 30, "1 eV": 37, "1.25 eV": 43, "1.5 eV": 49, "2 eV": 42, "3 eV": 13, "5 eV": 7.5}, "plasmonic_quality_−ε1/ε2_at_633_nm": 0.1, "colour_CIELAB": {"L*": 85, "a*": -2, "b*": 7, "C*": 7}, "sunlight_absorbed_by_an_opaque_piece_percent": 38, "daylight_through_a_10_nm_film_percent": 14, "width_of_hyperbolic_range_eV": 0.0, "absorption_of_a_small_sphere_in_water_um2_per_um3": {"400 to 700 nm": 13, "700 to 1350 nm": 2.4}, "mean_interband_ε2_from_800_to_2500_nm": 37}, "ground_state": {"method": "r²SCAN", "program": "dft", "energy_above_hull_meV_per_atom": 20, "magnetic_order": "antiferromagnetic"}, "notes_on_the_results": {"notes": ["The free electrons' plasma energy is 2.05 eV (2.2 across c and 1.8 along c). The plasmon is given for light polarised across c, where the crystal conducts best. That polarisation's ε₁ first rises through zero at 0.29 eV, but with an ε₂ of 55 that is too damped to count as a plasmon. The lowest zero that is sharp, or has little loss, is the plasmon at 14.45 eV.", "Up to 8 eV, the mean ε₂ of the transitions between bands has a local peak of 49 at 1.5 eV. For light polarised across c, the ε₂ of the transitions between bands is already over 1 at 0.3 eV, the lowest energy that is looked at, so no onset is given. A clear window, in which it stays under 1 just above the plasmon, is looked for only where the plasmon lies under 5 eV.", "At 633 nm, depending on the polarisation, it reflects 66% across c and 69% along c, a contrast of 3 points.", "The absorption of a small sphere of it in water has no strong, clear peak between 0.5 and 5 eV, but rises to 58 μm² per μm³ by 5 eV. The sphere's plasmon needs ε₁ near −3.5 and a small ε₂.", "From 5.48 eV to 6.31 eV, ε₁ is negative for one polarisation and positive for another, and that is the widest of several such stretches. But to count as hyperbolic it has to be larger in size than ε₂ in both, and no such range is 0.05 eV wide. Within that stretch it comes nearest at 6.08 eV, where ε is 0.74 + 6.7i across c and −0.74 + 6.5i along c.", "The remaining notes are on the crystal's structure and ground state.", "Only some starts reach its moments, and DFT often gives such a metal moments that the real one lacks, so this one's may not be real."]}, "run_times": {"this_property": ["r²SCAN single point with independent-particle optics (8 atoms, 12×12×12 k-mesh, 68 empty bands, k·p interpolation between the k-points, spin-polarised): 14 min on 16 vCPUs (AMD EPYC)."]}}